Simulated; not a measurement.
{"formula": "NaTiO2", "space_group": "C2/m", "property": "band gap and magnetic moments under pressure", "method": {"name": "r²SCAN+U (U = 1.4 eV on Ti), from cells of slightly less and more volume with the shape and atoms relaxed, at 0 K", "program": "dft", "known_error": "In our tests of r²SCAN on nine mostly stiff crystals without moments, the gap's dE/d ln V was on average 1.0 eV from the measured one and its dE/dP 7 meV per GPa, though a soft crystal's error per GPa can be many times that, and those tests say nothing of a magnet's slopes."}, "notes": ["The remaining notes are on the crystal's structure and ground state.", "r²SCAN+U can choose the wrong magnetic order, or give one to a crystal that really has none.", "A U can give moments to a compound with one d electron that really has none, as it does the metal SrVO₃, and VO₂, whose ions really pair.", "With a U, an order of the d orbitals can distort a crystal far more than it really does."], "values": {"gap_slope_with_pressure_meV_per_GPa": -25.2, "gap_slope_with_log_volume_eV": 2.87, "least_direct_gap_slope_with_log_volume_eV": 1.95, "log_moment_slope_with_log_volume": 0.35, "hydrostatic_bulk_modulus_GPa": 114}, "structure": {"cell": {"a": 5.327, "b": 3.124, "c": 5.58, "beta": 107.94}, "sites": [["Na", "2a", 0, 0, 0], ["Ti", "2d", 0, 0.5, 0.5], ["O", "4i", 0.2399, 0, 0.7001]], "relaxed_in": "r²SCAN+U (U = 1.4 eV on Ti)", "starting_structure": "a calculated one from the Materials Project"}, "ground_state": {"method": "r²SCAN+U", "program": "dft", "energy_above_hull_meV_per_atom": 0, "band_gap_eV": 1.44, "magnetic_order": "antiferromagnetic"}, "notes_on_the_results": {"notes": ["With 2% less and more volume (steps of 0.02 in ln V), and the shape and atoms relaxed, in the same magnetic order, the pressure changes by +2.38 and −2.18 GPa, which is a bulk modulus of 114 GPa. Each 1% of volume changes a by 0.19%, b by 0.37% and c by 0.41%, and the angles too.", "The r²SCAN+U gap changes by −58 meV when squeezed and by +57 meV when stretched, so dE/d ln V is 2.87 eV and dE/dP is −25.2 meV per GPa.", "The least direct gap changes by −38 meV when squeezed and by +40 meV when stretched, so its dE/d ln V is 1.95 eV and its dE/dP is −17.1 meV per GPa.", "The integral of the spin density's size, which is 0.25 μB per atom, changes by −0.72% when squeezed and by +0.68% when stretched, so d ln m/d ln V is 0.35.", "The remaining notes are on the crystal's structure and ground state.", "The crystal's structure is within 0.1 Å of space group R-3m.", "The crystal's relaxation began in space group R-3m with 4 atoms in the primitive cell, and didn't keep that symmetry."]}, "run_times": {"this_property": ["r²SCAN+U relaxation in a fixed cell, 7 runs (16 atoms, 288 k-points, spin-polarised): from 14 s (1 step) to 50 s (3 steps) on 16 vCPUs, summing to 3.4 min.", "r²SCAN+U single point with band energies, 3 runs (16 atoms, 288 k-points, bands at 55 k-points, spin-polarised): 13 to 20 s each on 16 vCPUs (AMD EPYC), summing to 51 s.", "Together these used 68 vCPU-minutes."]}}